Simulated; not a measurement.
{"formula": "CsKTlSb", "space_group": "Amm2", "property": "orbital make-up of the electronic states", "method": {"name": "r²SCAN+rVV10, with Löwdin's projections of the states", "program": "our DFT code", "known_error": "In our tests on 61 crystals, our DFT code and VASP agreed within 0.05 eV on a centre and 1 point on a share nine times in ten, but another choice of orbitals often changes a share by 10 to 60% of itself, and typically moves a centre by 0.1 eV, or by 0.3 for an early metal's d and 0.7 for a metal's p."}, "notes": ["Our DFT code projects the states on free atoms' orbitals, made orthogonal by Löwdin's method, and our own script averages over energy, so counts and shares are approximate.", "A shell's centre is the mean energy of the middle 80% of its filled states, over all its element's atoms, and its marks are the means around their 10% and 90% points. Its count includes its share of the bonds, so a formally empty shell has one too.", "Energies are from the valence-band top, and states are counted down to −17 eV. A shell may have gaps between its marks, so its centre is a mean and needn't be a level. Weight in a distant band can pull a mark far out, and the centre too.", "The shares of the highest filled and the lowest empty state are means over any states that are degenerate with them. Those within 0.3 eV can differ, since a flatter band nearby can outweigh that state.", "The rest of the states lies in shells that aren't named, such as most elements' outer s, or in no orbital, as between the atoms. Most metals' empty p shells aren't projected on, so their neighbours' counts and shares take in part of that weight.", "The empty d shell of Cs isn't projected on, so the other atoms' shares take in part of that weight.", "These states are calculated without spin–orbit coupling, which would split Cs 5p, Sb 5p and Tl 6p.", "The remaining notes are on the crystal's structure and ground state.", "With spin–orbit coupling a gap in r²SCAN+rVV10 is usually too narrow, so it needn't be nearer the real one than the gap without."], "caution": "The crystal's structure or ground state is in some doubt; see the notes after the results.", "values": {"filled_shells": {"Cs 5p": {"electrons_per_atom": 5.9, "centre_eV": -9.82, "lower_mark_eV": -10.1, "upper_mark_eV": -9.4}, "K 3p": {"electrons_per_atom": 6.0, "centre_eV": -14.88, "lower_mark_eV": -14.9, "upper_mark_eV": -14.8}, "Tl 6s": {"electrons_per_atom": 1.7, "centre_eV": -5.93, "lower_mark_eV": -8.8, "upper_mark_eV": -3.5}, "Tl 6p": {"electrons_per_atom": 1.9, "centre_eV": null, "lower_mark_eV": null, "upper_mark_eV": -0.3}, "Sb 5s": {"electrons_per_atom": 1.7, "centre_eV": -7.99, "lower_mark_eV": -9.5, "upper_mark_eV": -5.3}, "Sb 5p": {"electrons_per_atom": 4.0, "centre_eV": -1.01, "lower_mark_eV": -3.5, "upper_mark_eV": -0.3}}, "shares_within_0.3_eV_of_the_valence_band_top_percent": {"Sb 5p": 54, "Tl 6p": 28, "Tl 6s": 4, "Sb 5s": 1, "the rest": 13}, "shares_within_0.3_eV_of_the_conduction_band_bottom_percent": {"Tl 6p": 65, "Sb 5p": 13, "Tl 6s": 1, "the rest": 22}, "shares_of_the_highest_filled_state_percent": {"Sb 5p": 57, "Tl 6p": 27, "Tl 6s": 7, "Sb 5s": 1, "the rest": 9}, "shares_of_the_lowest_empty_state_percent": {"Tl 6p": 43, "Sb 5p": 16, "Sb 5s": 1, "the rest": 39}}, "structure": {"cell": {"a": 4.621, "b": 5.501, "c": 13.815}, "sites": [["Cs", "2a", 0, 0, 0], ["K", "2b", 0.5, 0, 0.2903], ["Tl", "2b", 0.5, 0, 0.5866], ["Sb", "2a", 0, 0, 0.7215]], "relaxed_in": "r²SCAN+rVV10", "starting_structure": "a calculated one from the Alexandria database"}, "ground_state": {"method": "r²SCAN+rVV10", "program": "our DFT code", "energy_above_hull_meV_per_atom": 53, "magnetic_order": "none"}, "notes_on_the_results": {"notes": ["Part of Tl 6p lies far down, among the s bands, which pull its lower mark down to −8.6 eV, and can pull its centre too, which comes out at −1.79 eV, so neither is given as a value.", "The highest energy at which Cs 5p holds most of the states is −9.61 eV, and the next band begins 0.60 eV above that. The highest energy at which K 3p holds most of the states is −14.81 eV, and the next band begins 2.95 eV above that.", "The remaining notes are on the crystal's structure and ground state.", "In r²SCAN+rVV10, a gap as narrow as this crystal's is often half the real one, or less."]}, "run_times": {"this_property": ["Our DFT code, r²SCAN+rVV10 single point with density of states (4 atoms, 252 k-points, 1,452-point k-mesh for the density of states): 24 s on 16 vCPUs (Intel Xeon)."]}}